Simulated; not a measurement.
{"formula": "RhInBi", "space_group": "F-43m", "property": "optical response and colour of a metal", "method": {"name": "r²SCAN", "program": "dft", "known_error": "In our tests on 21 metals, its reflectance near 633 nm missed the measured one by 4 percentage points in the median, but by 19 to 28 in copper, TiN and AuAl₂, and in an earlier test by 38 in VN."}, "notes": ["The spectrum is that of independent particles, without local fields or spin–orbit coupling. The free electrons' damping isn't calculated, but taken as 0.1 eV. The transitions between bands are smeared by 0.1 eV, and their lifetimes, which would smooth peaks and dips, are left out.", "A reflectance is a flat surface's at normal incidence, and the colour is that of its mirror reflection in daylight. They and ε are means over polarisations. The film is free-standing and has that mean ε, and the sunlight is AM1.5G. The sphere is far smaller than the wavelength, and a value for a range is a mean over photon energy. The dip is the lowest clear local minimum from 390 to 750 nm, and its place is only rough.", "The lowest plasmon is taken as the first energy at which ε₁ rises through zero with an ε₂ under 2, or under 5 if that zero is sharp. The strongest peak of energy loss can lie far higher. Over 8 eV ε₁ often grazes zero, so the plasmon can be many eV wide, and another zero could have counted. Its energy hasn't been tested against measurement."], "values": {"unscreened_plasma_energy_of_free_electrons_eV": 5.55, "lowest_plasmon_eV": 12.52, "interband_onset_eV": null, "reflectance_percent": {"450 nm": 60, "550 nm": 61, "633 nm": 56, "650 nm": 55}, "permittivity_at_633_nm": {"ε1": 0.62, "ε2": 24}, "dip_in_reflectance": {"wavelength_nm": 690, "reflectance_percent": 54}, "interband_ε2": {"0.5 eV": 34, "0.75 eV": 18, "1 eV": 20, "1.25 eV": 25, "1.5 eV": 23, "2 eV": 24, "3 eV": 7.5, "5 eV": 12}, "colour_CIELAB": {"L*": 82, "a*": -6, "b*": 1, "C*": 6}, "sunlight_absorbed_by_an_opaque_piece_percent": 39, "daylight_through_a_10_nm_film_percent": 19, "absorption_of_a_small_sphere_in_water_um2_per_um3": {"400 to 700 nm": 20, "700 to 1350 nm": 6.0}, "mean_interband_ε2_from_800_to_2500_nm": 23}, "structure": {"cell": {"a": 6.491}, "sites": [["Rh", "4a", 0, 0, 0], ["In", "4c", 0.25, 0.25, 0.25], ["Bi", "4d", 0.75, 0.75, 0.75]], "relaxed_in": "r²SCAN", "starting_structure": "a calculated one from the Alexandria database"}, "ground_state": {"method": "r²SCAN", "program": "dft", "energy_above_hull_meV_per_atom": 82, "magnetic_order": "none"}, "notes_on_the_results": {"notes": ["The mean ε₁ first rises through zero at 1.76 eV, but with an ε₂ of 20 that is too damped to count as a plasmon. The lowest zero that is sharp, or has little loss, is the plasmon at 12.52 eV.", "Up to 8 eV, the mean ε₂ of the transitions between bands has local peaks of 26 at 1.3 eV and 14 at 4.8 eV. It is already over 1 at 0.3 eV, the lowest energy that is looked at, so no onset is given. A clear window, in which it stays under 1 just above the plasmon, is looked for only where the plasmon lies under 5 eV.", "Between 0.5 and 5 eV, a small sphere of it in water absorbs with its most prominent peak at 2.95 eV, where its cross-section for each volume is 41 μm² per μm³ and ε is −2.7 + 7.5i. The sphere's plasmon needs ε₁ near −3.5 and a small ε₂."]}, "run_times": {"this_property": ["r²SCAN single point with independent-particle optics (3 atoms, 1,024 k-points, 48 bands, k·p interpolation between the k-points): 20 s on 4 vCPUs (AMD EPYC)."]}}